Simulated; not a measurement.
{"material": "amorphous In₅₉Sn₂₄Si₁₇ oxide", "family": "amorphous oxide semiconductors", "design": {"base": "In", "second": "Sn", "second_percent": 24, "third": "Si", "third_percent": 17, "fourth": null, "fourth_percent": 0}, "nominal_atomic_percent": {"In": 21.81, "O": 63.03, "Si": 6.28, "Sn": 8.87}, "method": "One cell of this glass, which learned potentials quenched from the melt and DFT then relaxed. One cell's values scatter about the glass's. Springs kept the hot anions from pairing. So fast a quench leaves more disorder than a real glass has, and the composition may really crystallise or unmix. VASP then calculated the cells in r²SCAN+rVV10 at one k-point, without spin. A cell counts as relaxed if no force is over 0.15 eV/Å. A learned potential proposes how the ions follow a strain or a field, and directions in which it slides are pinned. That can leave one cell's modulus a fifth too high. The moduli are Voigt's averages, an upper bound. Neighbours are counted within 1.32 times the cation's usual distance to its three nearest anions, and their means are over the cations. The mean bond length averages each kind of bond's median. The formation energy is from the elements' crystals and molecules, whose runs had their own cutoff and k-meshes, with no correction. The electrons' responses are plain r²SCAN's. ε∞ is from our DFT code, by perturbation theory on a 3×3×3 mesh, with the cells as VASP had relaxed them. The ions' part of κ is VASP's, with Born charges from a finite field at one k-point. The spectrum is VASP's, of independent electrons on a 3×3×3 mesh, with the empty bands raised by HSE06's shift. Tauc's line is fitted where α is 30,000 to 200,000 per cm, and no gap is given where it ends well below the cells' lowest transitions. The index is at 633 nm, from our DFT code's ε∞, with that spectrum's dispersion.", "check_against_measurements": {"summary": "Against measurements on dense films and bulk glasses of oxides and oxynitrides, this method's mean error, and its root-mean-square error in a change, were: density 1% low and 5% (45 cases); Young's modulus 18% low and 21% (29 cases); index 1% high and 3% (34 cases); dielectric constant κ 3% low and 37% (76 cases); Tauc gap 13% low and 23% (31 cases, and 1 with no value). Over amorphous materials of all sorts, they were 1% high and 2% for 50 bond lengths, and 1% high and 13% for 53 coordination numbers. No formation energy or thermal conductivity was compared. Those cases had ε∞ from VASP's finite field at one k-point, so the index and κ with our DFT code's ε∞ haven't been compared with measurements.", "properties": {"density": {"bar": "met", "least_change_taken_as_resolved": "12%"}, "Young's modulus": {"bar": "missed, with an error in a change of 21% (23% among films), against a bar of 11% and 64% for predicting no change", "least_change_taken_as_resolved": "26%"}, "refractive index": {"bar": "missed, with an error in a change of 4.1% among films, against a bar of 3.5% and 19% for predicting no change", "least_change_taken_as_resolved": "7%"}, "dielectric constant κ": {"bar": "missed, with an error in a change of 37% (45% among films), against a bar of 15% and 90% for predicting no change", "least_change_taken_as_resolved": "57%"}, "mean bond length": {"bar": "missed, with an error in a change of 2.7% among films, against a bar of 2% and 22% for predicting no change", "least_change_taken_as_resolved": "4%"}, "mean coordination number": {"bar": "missed, with an error in a change of 13% (15% among films), against a bar of 10% and 69% for predicting no change", "least_change_taken_as_resolved": "17%"}}}, "atoms_in_the_cell": {"In": 22, "O": 63, "Si": 6, "Sn": 9}, "density_g_per_cm3": 6.24, "youngs_modulus_gpa": 111.562, "mean_coordination": 5.486, "mean_bond_length_angstrom": 2.072, "formation_energy_ev_per_atom": -2.005, "static_dielectric_constant": 14.491, "refractive_index": 2.051, "bulk_modulus_gpa": 120.367, "shear_modulus_gpa": 41.457, "electronic_dielectric_constant": 4.027, "hse06_gap_between_levels_at_gamma_ev": 2.683, "failures": [], "structure_from_the_learned_potential": {"cubic_cell_side_angstrom": 10.847, "positions_angstrom": {"In": [[5.199, 0.899, 2.4], [8.275, 7.141, 1.895], [9.91, 8.354, 6.397], [8.485, 0.381, 0.389], [7.656, 9.524, 4.293], [10.404, 3.7, 5.346], [1.131, 2.978, 8.294], [6.645, 10.148, 7.754], [2.089, 6.209, 4.021], [0.294, 0.324, 5.401], [7.02, 4.819, 7.653], [4.776, 7.858, 2.537], [2.427, 9.844, 2.596], [2.389, 2.347, 3.406], [3.418, 0.721, 8.317], [2.998, 2.449, 0.244], [3.954, 3.189, 5.979], [8.181, 3.56, 2.42], [5.162, 4.863, 3.584], [4.54, 10.524, 5.217], [3.539, 8.608, 9.933], [0.715, 7.613, 0.848]], "O": [[0.47, 4.828, 3.493], [4.985, 2.726, 1.224], [6.403, 5.883, 5.142], [10.403, 2.159, 7.065], [10.742, 8.641, 9.892], [10.529, 10.811, 0.961], [6.466, 0.489, 4.208], [5.582, 9.29, 9.37], [10.12, 6.858, 7.875], [3.673, 5.153, 6.608], [5.542, 6.366, 7.852], [7.518, 4.976, 0.846], [1.936, 9.332, 0.516], [2.386, 9.891, 8.858], [6.389, 3.213, 3.533], [3.025, 0.951, 1.938], [9.538, 6.692, 0.219], [7.822, 2.325, 0.718], [7.171, 1.014, 9.244], [6.013, 8.945, 5.854], [4.999, 0.398, 7.066], [9.822, 0.54, 9.423], [4.097, 1.688, 4.47], [6.848, 8.131, 3.008], [5.013, 5.859, 1.823], [5.661, 4.22, 9.569], [9.972, 4.028, 1.251], [6.682, 7.571, 0.404], [8.62, 4.907, 6.001], [6.074, 3.282, 6.446], [8.282, 3.497, 8.898], [1.61, 3.217, 1.669], [1.582, 1.451, 9.763], [2.571, 2.091, 7.041], [10.088, 8.396, 2.212], [10.781, 4.672, 9.237], [4.092, 6.578, 10.12], [0.547, 10.437, 3.345], [4.454, 9.851, 3.243], [4.163, 6.819, 4.326], [3.396, 8.25, 6.825], [7.855, 6.085, 9.215], [2.766, 3.829, 9.395], [8.35, 8.912, 7.805], [8.674, 10.58, 2.624], [8.581, 7.467, 5.084], [0.722, 4.729, 6.825], [3.217, 4.251, 4.073], [2.477, 9.972, 5.071], [1.827, 6.469, 8.55], [9.415, 10.033, 5.276], [1.193, 7.503, 5.428], [2.366, 7.719, 2.548], [8.893, 2.65, 4.258], [0.777, 9.576, 6.838], [7.947, 9.338, 10.534], [1.235, 5.687, 1.06], [8.364, 5.536, 3.352], [0.858, 2.16, 4.72], [4.433, 1.402, 9.924], [7.799, 0.952, 6.634], [4.685, 8.949, 0.774], [6.372, 10.754, 0.875]], "Si": [[2.023, 8.754, 6.093], [0.452, 5.769, 8.072], [6.231, 9.241, 0.075], [10.163, 10.038, 2.373], [0.596, 4.48, 1.86], [8.034, 5.975, 4.893]], "Sn": [[3.58, 5.438, 8.566], [4.991, 7.16, 6.118], [6.121, 2.342, 10.4], [0.733, 10.462, 10.036], [8.804, 1.675, 8.186], [8.914, 7.899, 9.426], [5.863, 5.813, 10.837], [9.073, 4.792, 10.344], [7.139, 2.145, 5.134]]}}, "structure_relaxed_by_dft": {"cubic_cell_side_angstrom": 10.828, "positions_angstrom": {"In": [[5.198, 0.904, 2.395], [8.263, 7.14, 1.898], [9.896, 8.34, 6.383], [8.477, 0.377, 0.392], [7.645, 9.515, 4.287], [10.386, 3.702, 5.331], [1.115, 2.964, 8.28], [6.63, 10.123, 7.731], [2.073, 6.209, 4.045], [0.298, 0.348, 5.415], [7.007, 4.806, 7.639], [4.756, 7.847, 2.539], [2.419, 9.834, 2.57], [2.391, 2.345, 3.4], [3.414, 0.714, 8.295], [2.992, 2.445, 0.244], [3.943, 3.174, 5.977], [8.173, 3.543, 2.411], [5.143, 4.845, 3.572], [4.531, 10.505, 5.208], [3.53, 8.575, 9.898], [0.71, 7.597, 0.856]], "O": [[0.462, 4.837, 3.484], [4.982, 2.741, 1.223], [6.387, 5.866, 5.134], [10.379, 2.145, 7.041], [10.719, 8.618, 9.874], [10.521, 10.783, 0.956], [6.451, 0.485, 4.196], [5.562, 9.271, 9.343], [10.099, 6.846, 7.865], [3.674, 5.143, 6.591], [5.541, 6.363, 7.844], [7.498, 4.947, 0.835], [1.94, 9.311, 0.503], [2.38, 9.864, 8.828], [6.378, 3.201, 3.521], [3.031, 0.956, 1.922], [9.526, 6.673, 0.23], [7.814, 2.318, 0.71], [7.154, 1.007, 9.221], [6.001, 8.928, 5.844], [5.001, 0.417, 7.049], [9.812, 0.537, 9.401], [4.097, 1.686, 4.464], [6.831, 8.127, 3.001], [5.009, 5.852, 1.819], [5.65, 4.206, 9.538], [9.958, 4.014, 1.246], [6.68, 7.557, 0.394], [8.604, 4.884, 5.989], [6.066, 3.275, 6.438], [8.282, 3.486, 8.874], [1.607, 3.209, 1.665], [1.577, 1.445, 9.749], [2.546, 2.077, 7.022], [10.071, 8.388, 2.225], [10.767, 4.659, 9.218], [4.083, 6.55, 10.106], [0.56, 10.444, 3.348], [4.433, 9.835, 3.235], [4.145, 6.817, 4.328], [3.396, 8.23, 6.847], [7.836, 6.073, 9.198], [2.761, 3.813, 9.376], [8.338, 8.899, 7.788], [8.655, 10.576, 2.616], [8.568, 7.448, 5.078], [0.728, 4.724, 6.804], [3.201, 4.248, 4.073], [2.472, 9.97, 5.107], [1.834, 6.463, 8.538], [9.418, 10.015, 5.247], [1.182, 7.503, 5.457], [2.334, 7.705, 2.561], [8.883, 2.639, 4.248], [0.759, 9.58, 6.865], [7.932, 9.327, 10.506], [1.247, 5.674, 1.039], [8.346, 5.519, 3.34], [0.852, 2.173, 4.699], [4.423, 1.405, 9.898], [7.793, 0.94, 6.607], [4.67, 8.925, 0.767], [6.354, 10.738, 0.868]], "Si": [[2.016, 8.756, 6.131], [0.457, 5.763, 8.055], [6.213, 9.224, 0.07], [10.151, 10.034, 2.382], [0.601, 4.476, 1.853], [8.017, 5.957, 4.882]], "Sn": [[3.579, 5.417, 8.549], [4.987, 7.15, 6.112], [6.11, 2.337, 10.381], [0.734, 10.434, 10.005], [8.784, 1.661, 8.167], [8.893, 7.88, 9.411], [5.856, 5.8, 10.816], [9.059, 4.778, 10.323], [7.125, 2.141, 5.121]]}}, "run_times": ["r²SCAN response to a field in our DFT code, 4 runs (100 to 103 atoms): 30 to 34 s each on one H100."]}